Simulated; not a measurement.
{"formula": "RbNa4Ag3F12", "space_group": "Im-3", "property": "relaxed structure and formation energy", "method": {"name": "r²SCAN", "program": "dft", "known_error": "On oxides and halides in our tests, it missed measured formation enthalpies by 0.07 eV per atom and volumes by 1% on average. Its competing phases and elements may have used any of our builds. Put on one zero, their energies agreed within 0.13 meV per atom in nine of ten, but about one magnetic run in fifty ended in another state."}, "notes": ["A learned potential took the relaxation's first steps, and DFT finished it. No distortion of lower symmetry was looked for, except any that an order of spins or orbitals brings, so the crystal may be unstable against one.", "The hull is built from a list of measured and predicted phases of these elements, in the same method. Most of those were relaxed by a learned potential and then loosely by DFT, which in a few left the potential's cell as it was.", "In our tests the cohesive energies of 22 transition metals missed by 0.4 eV per atom on average, and a compound carries its elements' errors in proportion.", "The states at the Fermi level are averaged over about 0.1 eV.", "The formation energy is relative to bcc Rb, bcc Na, fcc Ag and F₂ molecules.", "Our list of phases has no other structure of this formula, so none was compared.", "Without a U, r²SCAN can turn an insulating oxide or halide with moments into a metal.", "r²SCAN can give a metal moments that are too large, or that the real one lacks, and can choose the wrong order."], "caution": "Some of these results are doubtful; see the notes after them.", "structure": {"cell": {"a": 8.277}, "sites": [["Rb", "2a", 0, 0, 0], ["Na", "8c", 0.25, 0.25, 0.25], ["Ag", "6b", 0, 0.5, 0.5], ["F", "24g", 0, 0.1694, 0.3227]], "relaxed_in": "r²SCAN", "before_relaxation": {"source": "a calculated one from the Alexandria database", "space_group": "Im-3", "cell": {"a": 8.48}, "sites": [["Rb", "2a", 0, 0, 0], ["Na", "8c", 0.25, 0.25, 0.25], ["Ag", "6b", 0, 0.5, 0.5], ["F", "24g", 0, 0.1673, 0.3227]]}}, "values": {"formation_energy_eV_per_atom": -2.172, "energy_above_hull_meV_per_atom": 3, "cohesive_energy_eV_per_atom": 3.38, "band_gap_eV": 0.0, "states_at_fermi_level_per_eV_per_atom": 0.76, "unenhanced_sommerfeld_coefficient_mJ_per_K2_per_mol_of_atoms": 1.8, "density_g_per_cm3": 4.27, "volume_Å3_per_atom": 14.18, "magnetic_order": "ferromagnetic", "kind_of_order_is_decided_in_this_method": false, "net_moment_μB_per_formula_unit": 2.0, "dimensions_of_bonding": 3, "is_polar": false, "nearest_neighbours_Å": {"Ag–F": 2.03, "Na–F": 2.26, "Rb–F": 3.02}, "neighbours": {"Rb": "12 F at 3.02 Å [RbF₁₂ icosahedron]", "Na": "6 F at 2.26 Å [NaF₆ octahedron]", "Ag": "4 F at 2.03 Å [AgF₄ square]", "F": "1 Ag at 2.03 Å, 2 Na at 2.26 Å and 1 Rb at 3.02 Å"}, "shortest_distances_of_other_pairs_Å": {"Rb–Na": 3.58, "Na–Ag": 3.58}, "lowest_mixture_of_other_formulas": [{"formula": "Na2AgF4", "space_group": "P2_1/c", "share_of_atoms": 0.35, "formation_energy_eV_per_atom": -2.275, "structure_is_from": "the Materials Project"}, {"formula": "NaAgF4", "space_group": "I4/mcm", "share_of_atoms": 0.3, "formation_energy_eV_per_atom": -1.89, "structure_is_from": "the Materials Project"}, {"formula": "RbAgF3", "space_group": "I4/mcm", "share_of_atoms": 0.25, "formation_energy_eV_per_atom": -2.067, "structure_is_from": "the Materials Project"}, {"formula": "NaF", "space_group": "Fm-3m", "share_of_atoms": 0.1, "formation_energy_eV_per_atom": -2.951, "structure_is_from": "the Materials Project"}], "energy_above_that_mixture_meV_per_atom": 3}, "notes_on_the_results": {"notes": ["Through its 6 F, Na shares corners with 6 Na (Na–F–Na 133°) and 6 Ag. Through its 4 F, Ag shares corners with 8 Na. That count leaves out Rb.", "The magnetic order is undecided, since the lowest states are too close to rank with confidence.", "Any gap is under 0.05 eV. Its Fermi level lies less than 0.1 eV above a gap of about 1.3 eV, with 2 electrons between them for every 20 atoms, and less than 0.1 eV below a gap of about 0.9 eV, with 1 hole between them for every 20 atoms."]}, "run_times": {"relaxation_and_ground_state": ["The learned potential PET-MAD, first guess at the structure, which DFT may not use (20 atoms): 17 s on 4 vCPUs (AMD EPYC).", "r²SCAN single point, 4 runs (20 atoms): from 12 s (5×5×5 k-mesh, light settings) to 26 s (108 k-points, spin-polarised, light settings) on 4 vCPUs (Intel Xeon), summing to 75 s.", "r²SCAN single point, 7 runs (spin-polarised): from 13 s (40 atoms, 54 k-points, light settings) to 42 s (20 atoms, 8×8×8 k-mesh) on 16 vCPUs (Intel Xeon), summing to 2.7 min.", "r²SCAN relaxation (20 atoms, 6×6×6 k-mesh, spin-polarised, 4 steps): 19 s on 16 vCPUs (Intel Xeon).", "r²SCAN single point with band energies, 2 runs (20 atoms, 8×8×8 k-mesh, spin-polarised): 32 s (bands at 59 k-points) and 42 s (bands at 30 k-points) on 16 vCPUs (Intel Xeon).", "Together these used 75 vCPU-minutes."]}}